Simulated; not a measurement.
{"formula": "Rb2NaVSe4", "space_group": "Fddd", "property": "refractive index and optical absorption", "method": {"name": "r²SCAN+rVV10 by independent particles, moved to HSE06's gap, without excitons, local fields, phonons or spin–orbit coupling", "program": "dft", "known_error": "In our tests on 54 crystals with direct gaps over 1.2 eV, it missed the refractive index measured below the gap by 3% on average, while Abbe numbers were about a quarter too high, and absorption near the edge was often only half the measured."}, "notes": ["The onsets share the error of HSE06's gap. We have no test on such crystals, and in our tests on other compounds of early transition metals HSE06 was usually wider than the measured gap, mostly an edge of absorption, by 0.4 to 1.0 eV.", "The remaining notes are on the crystal's structure and ground state.", "The gap in r²SCAN+rVV10 is typically 20 to 30% too narrow, by our tests."], "values": {"refractive_index_at_long_wavelengths": 2.19, "electronic_permittivity": 4.8, "refractive_index_at_589_nm": 2.51, "refractive_index_at_589_nm_by_polarisation": {"along a": 2.57, "along b": 2.5, "along c": 2.46}, "birefringence_at_long_wavelengths": 0.033, "birefringence_at_589_nm": 0.101, "abbe_number": null, "onset_of_direct_absorption_at_1_per_μm_eV": 2.32, "onset_above_band_gap_eV": 0.12, "onset_of_direct_absorption_at_10_per_μm_eV": 2.62, "direct_absorption_at_589_nm_per_μm": 0, "efficiency_of_an_ideal_solar_cell_0.5_μm_thick_by_direct_absorption_percent": 15.5}, "structure": {"origin_choice": 2, "cell": {"a": 6.688, "b": 13.432, "c": 23.277}, "sites": [["Rb", "16g", 0.125, 0.125, 0.4433], ["Na", "8a", 0.125, 0.125, 0.125], ["V", "8b", 0.125, 0.125, 0.625], ["Se", "32h", 0.0666, 0.2747, 0.9322]], "relaxed_in": "r²SCAN+rVV10", "starting_structure": "a calculated one, made by putting other elements into a structure from the Materials Project or the Crystallography Open Database and relaxing it with the learned potential PET-OMat"}, "ground_state": {"method": "r²SCAN+rVV10", "program": "dft", "energy_above_hull_meV_per_atom": 31, "magnetic_order": "none"}, "notes_on_the_results": {"notes": ["Every transition is moved up by 0.74 eV, which makes the least direct gap 2.21 eV, as in HSE06. That is also its band gap.", "The transition across r²SCAN+rVV10's least direct gap, at Γ, is forbidden or nearly so: its Kane energy 2|p|²/m is under 0.01 eV. The first transition at that point whose mean Kane energy is 1 eV or more lies 1.76 eV higher.", "Some polarisation reaches 1 per μm at 2.32 eV, and at 2.49 eV all of them do, a spread of 0.17 eV. By axis, it is first reached at 2.32 eV along a, 2.49 eV along b and 2.33 eV along c.", "Up to 9 eV, the mean ε₂, smoothed by 0.1 eV, has 6 peaks, of which the lowest in energy and the most prominent are 4.7 at 3.0 eV, 4.8 at 3.7 eV, 4.9 at 4.8 eV and 3.7 at 8.2 eV.", "The mean index rises by 0.3794 from 656 to 486 nm, for an Abbe number of 4.0, which doesn't count, since the crystal absorbs at or near those wavelengths.", "Sunlight (AM1.5G) offers 10.5 mA/cm² above the band gap of 2.21 eV, of which a film 500 nm thick on a mirror, with no reflection at its front, absorbs 8.8. With only the radiative loss of a perfect absorber with that gap, a film's efficiency would be 15.5%."]}, "run_times": {"this_property": ["HSE06 single point with band energies (16 atoms, 45 k-points, bands at 4 k-points): 37 s on 32 vCPUs (AMD EPYC).", "r²SCAN+rVV10 single point with independent-particle optics (16 atoms, 48 k-points, 24-point k-mesh for the optics, 204 bands, k·p interpolation between the k-points): 2.0 min on 4 vCPUs (Intel Xeon).", "r²SCAN+rVV10 single point with independent-particle optics (16 atoms, 48 k-points, 1 k-point for the optics, 37 empty bands): 71 s on 4 vCPUs (Intel Xeon).", "Together these used 32 vCPU-minutes."]}}